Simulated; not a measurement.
{"formula": "Ni2ZrSn", "space_group": "Fm-3m", "property": "sound speeds, the Debye temperature, and rough estimates of the thermal conductivity", "method": {"name": "Christoffel's equation for sound, starting from the crystal as relaxed in OFR2", "program": "VASP 6.6.1", "run_in": "OFR2", "by_quantity": ["Debye temperature, longitudinal speed of sound, transverse speed of sound: OFR2, from the elastic constants"], "in_general": "The elastic constants, from strained cells in the ground state's own method, give the speeds and the Debye temperature. Cahill's model gives the conductivity of a glass, and Slack's formula a rough one for the crystal, with no scattering calculated and the anharmonicity guessed from Poisson's ratio. In our test on 51 measured crystals, with r²SCAN's elastic constants, Slack's was typically off by a factor of 2.6, either way. The ground state's own program gives the stresses. Our own scripts fit the elastic constants to them, and apply the published formulas."}, "values": {"longitudinal_sound_speed_of_a_polycrystal_in_km/s": 5.14, "shear_sound_speed_of_a_polycrystal_in_km/s": 2.4, "Debye_mean_of_the_sound_speeds_in_km/s": 2.67, "highest_sound_speed_in_any_direction_in_km/s": 5.47, "lowest_sound_speed_in_any_direction_in_km/s": 1.82, "acoustic_impedance_of_a_polycrystal_in_MRayl": 45.8, "Debye_temperature_from_the_elastic_constants_in_K": 320, "least_lattice_thermal_conductivity_at_300_K_by_Cahill's_model_in_W/(m_K)": 0.81, "lattice_thermal_conductivity_at_300_K_by_Slack's_formula_in_W/(m_K)": null}, "structure": {"cell": {"a": 6.249}, "sites": [["Ni", "8c", 0.25, 0.25, 0.25], ["Zr", "4a", 0, 0, 0], ["Sn", "4b", 0.5, 0.5, 0.5]], "relaxed_in": "OFR2", "starting_structure": "a measured one from the Crystallography Open Database"}, "notes_on_the_results": {"notes": ["Sound, from the elastic constants by VASP's OFR2: in a polycrystal 5.14 km/s lengthwise and 2.40 in shear, from a bulk modulus of 167 GPa, a shear modulus of 51.2 GPa and a density of 8.91 g/cm³. Its acoustic impedance is 45.8 MRayl.", "The three waves' speeds in km/s are 4.81, 2.89 and 2.89 along a. Over all directions they range from 1.82 to 5.47.", "Debye temperature: 320 K, from a mean speed of 2.67 km/s, which is over the single crystal's directions and weights the slowest waves most.", "Cahill's model gives 0.81 W/(m K) at 300 K for the conductivity that its lattice would have as a glass, which is roughly the least that it could have.", "In OFR2 it is a metal, whose electrons carry and scatter heat, so Slack's estimate is left out."]}, "run_times": {"this_calculation": ["The learned potential PET-OMat, finite-difference Hessian to precondition DFT's relaxation, 2 runs (4 atoms): 12 to 14 s each on 4 vCPUs (AMD EPYC).", "VASP, OFR2 relaxation in a fixed cell for the elastic constants, 2 runs (4 atoms, 17×17×17 k-mesh, 3 steps): 42 to 45 min each on 32 vCPUs (AMD EPYC).", "Together these used 46 vCPU-hours."]}}